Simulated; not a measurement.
{"formula": "Zn3As2", "space_group": "P4_2/nmc", "property": "the gap in a hybrid made for molecules, with unscreened exchange at long range", "method": {"name": "a long-range corrected hybrid, starting from the crystal as relaxed in r²SCAN", "program": "dft", "settings": {"hybrid": "LC-wPBE"}, "run_in": "LC-ωPBE", "as_run": ["The DFT code calculated the crystal as relaxed in r²SCAN, with no atom moved, in LC-ωPBE, which has no exact exchange at short range and 100% at long range, on PBE."], "in_general": "CAM-B3LYP (Yanai et al., 2004) and LC-ωPBE (Vydrov and Scuseria, 2006) lack a crystal's screening. Spin–orbit coupling and zero-point motion are left out. Allowing for those, in our tests CAM-B3LYP's gaps were 1 to 3 eV too wide in semiconductors and main-group oxides, and LC-ωPBE's 4 to 5, reaching 5 and 7 with partly filled d shells. CAM-B3LYP was within about 1 eV in alkali halides and alkaline-earth fluorides. The DFT code gives the levels and the moments. Our own scripts find the band edges, taking levels between the k-mesh's points from a like hybrid of shorter range."}, "notes": ["The DFT code calculated the crystal as relaxed in r²SCAN, with no atom moved, in LC-ωPBE, which has no exact exchange at short range and 100% at long range, on PBE."], "structure": {"origin_choice": 2, "cell": {"a": 8.316, "c": 11.736}, "sites": [["Zn", "8g", 0.25, 0.0302, 0.136], ["Zn", "8g", 0.25, 0.5029, 0.3951], ["Zn", "8g", 0.25, 0.5285, 0.8607], ["As", "4c", 0.75, 0.25, 0.0022], ["As", "4d", 0.25, 0.25, 0.4962], ["As", "8f", 0.002, 0.998, 0.25]], "relaxed_in": "r²SCAN", "starting_structure": "a calculated one from the Materials Project"}, "values": {"band_gap_by_LC-ωPBE_in_eV": 4.6}, "notes_on_the_results": {"notes": ["Band gap (LC-ωPBE): 4.60 eV, direct, at Γ. r²SCAN's own gap is 0.22 eV, and direct."]}, "run_times": {"this_calculation": ["LC-ωPBE single point (40 atoms, 8 k-points): 2.1 min on 32 vCPUs (AMD EPYC)."]}}